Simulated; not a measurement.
{"formula": "Ba2AmOsO6", "space_group": "Fm-3m", "property": "Mössbauer parameters", "of": {"nucleus": "189Os"}, "method": {"name": "r²SCAN", "program": "dft", "known_error": "These runs use the DFT code's usual PAW data, as the ground state did."}, "notes": ["The parameters are for atoms at rest. Velocities are for the γ ray of 36.2 keV. The coupling is eQVzz, for the ground level's tabulated quadrupole moment Q of +860 mb (Stone, IAEA, INDC(NDS)-0833, 2021).", "The hyperfine field rests on the calculated magnetic order, leaves out its orbital and dipolar parts, which can be as large, and isn't given as a value. It has hardly been tested at this nucleus, and may be several times off.", "The isomer shift is against a source of ¹⁸⁹Ir, from the density at the nucleus by a straight line that is fitted to the measured shifts of 5 sites. So few sites, none of them in an alloy, make the known error itself unsure, and three of them are complex ions, which we calculated in salts of our own choice. We haven't compared this nucleus's calculated couplings with measured ones.", "Spin–orbit coupling is left out, which can move the gradients at and beside Am and Os. In our tests it moved some heavy elements' by next to nothing, and Bi's in Bi₂Se₃ by over half.", "The gradients are those of the magnetic state, whose order, uneven filling of the orbitals or slight distortion can give a site a gradient or an asymmetry that the structure's symmetry forbids.", "The gradient at Os depends on how its open d shell is filled, which spin–orbit coupling, left out here, can change. In our tests on four salts of Fe with nearly degenerate d orbitals, the splittings were mostly 1.6 to 3 times too large.", "The remaining notes are on the crystal's structure and ground state.", "Nearly all the compounds of Am from which the hull is built are copies of like elements' compounds, so a missing competing phase is likelier than usual.", "A partly filled 5f shell has several states in r²SCAN, and a calculation can end in one that is up to 0.1 eV per atom above the lowest, with another gap and another ranking of the magnetic orders. In our tests against measurement, r²SCAN bound trivalent americium too weakly, by about 0.8 eV for each Am atom, and tetravalent by 0.4. So it can make americium divalent where it really isn't.", "The ground state's moments on americium are the spins alone, without the orbital moments that spin–orbit coupling brings. In trivalent americium, the usual kind, the orbital moment cancels the spin, so americium may really have no moment.", "r²SCAN puts the filled 5f levels of americium too high and the empty ones too low, which can close a gap, and then makes its magnetic order unreliable.", "Without a U, r²SCAN can turn an insulating oxide or halide with moments into a metal.", "The magnetic orders were compared without spin–orbit coupling, which is strong on Os, and can change which is lowest.", "r²SCAN can give a metal moments that are too large, or that the real one lacks, and can choose the wrong order."], "caution": "The crystal's structure or ground state is in some doubt; see the notes after the results.", "structure": {"cell": {"a": 8.467}, "sites": [["Ba", "8c", 0.25, 0.25, 0.25], ["Am", "4a", 0, 0, 0], ["Os", "4b", 0.5, 0.5, 0.5], ["O", "24e", 0.267, 0, 0]], "relaxed_in": "r²SCAN", "starting_structure": "a guess, made by putting other elements into another crystal's structure, with its cell estimated from like compounds, by learned potentials and a fit to DFT's volumes"}, "values": {"sites": {"Os": {"isomer_shift_mm_per_s": 0.12, "quadrupole_coupling_mm_per_s": 5.01, "Vzz_1e21_V_per_m2": 7.03, "asymmetry": 0, "Vzz_axis": "along ⟨100⟩ (towards a neighbouring O)", "contact_hyperfine_field_T": null}}}, "ground_state": {"method": "r²SCAN", "program": "dft", "energy_above_hull_meV_per_atom": 0, "magnetic_order": "ferrimagnetic"}, "notes_on_the_results": {"notes": ["At Os the calculation gives a contact hyperfine field of +94.4 T, counted as positive along the crystal's net spin moment.", "By Löwdin's projections in the DFT code, Os's d orbitals hold 5.79 electrons, and dxy + dx²−y² − (dxz + dyz)/2 − dz² is +0.09, with z along the axis of Vzz. These counts move charge from anions to cations, so they compare only between sites with like neighbours, and to about 0.03 electron. A positive imbalance makes Vzz more positive, but uneven p orbitals, which aren't counted, often outweigh it.", "The structure's symmetry would allow no gradient at Os, but the magnetic order, or a distortion too slight to be shown, breaks that symmetry.", "The remaining notes are on the crystal's structure and ground state.", "A distortion to a lower symmetry strains the crystal by up to 1.1% and shifts atoms by up to 0.02 Å, which is averaged out in the structure that is given.", "Spin–orbit coupling takes the ground state's density of states at the Fermi level from 0.08 to 0.12 per eV per atom."]}, "run_times": {"this_property": ["r²SCAN single point with electric field gradients (10 atoms, 14×14×14 k-mesh, spin-polarised): 4.8 min on 4 vCPUs (Intel Xeon).", "r²SCAN single point with electric field gradients on a coarser k-mesh as a check (10 atoms, 11×11×11 k-mesh, spin-polarised): 2.6 min on 4 vCPUs (Intel Xeon).", "r²SCAN single point (10 atoms, 600 k-points, spin-polarised): 52 s on 16 vCPUs (Intel Xeon).", "Together these used 44 vCPU-minutes."]}}